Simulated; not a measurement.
{"formula": "GdTeCl", "space_group": "P4/nmm", "property": "band gap", "method": {"name": "HSE06, without phonons or spin–orbit coupling, but for the values that name the coupling", "program": "dft", "known_error": "In our tests on 150 semiconductors to which it gave 1 to 4 eV, HSE06 missed the measured gap by 0.3 eV on average, and was up to about 1 eV too narrow in ionic ones."}, "notes": ["Whether the gap is direct is judged in the zone of the magnetic cell, which is twice as large as the crystal's primitive cell and folds its bands.", "That is with the moments along c, and is only an estimate, since a magnet's band edges may be other states in the two methods.", "The remaining notes are on the crystal's structure and ground state.", "r²SCAN+rVV10 can choose the wrong magnetic order, or give one to a crystal that really has none."], "values": {"band_gap_eV": 1.13, "gap_type": "direct", "least_direct_gap_eV": 1.13, "band_gap_with_spin_orbit_eV": 0.87}, "structure": {"origin_choice": 2, "cell": {"a": 4.376, "c": 8.044}, "sites": [["Gd", "2c", 0.25, 0.25, 0.2386], ["Te", "2c", 0.25, 0.25, 0.635], ["Cl", "2a", 0.75, 0.25, 0]], "relaxed_in": "r²SCAN+rVV10", "starting_structure": "a calculated one from the Alexandria database"}, "ground_state": {"method": "r²SCAN+rVV10", "program": "dft", "energy_above_hull_meV_per_atom": 0, "band_gap_eV": 0.88, "band_gap_with_spin_orbit_eV": 0.61, "magnetic_order": "antiferromagnetic"}, "notes_on_the_results": {"notes": ["The gap with spin–orbit coupling is HSE06's, less the 0.26 eV that the coupling takes from the gap in r²SCAN+rVV10 on this structure."]}, "run_times": {"this_property": ["HSE06 single point with band energies, 2 runs (12 atoms, 45 k-points, bands at 4 k-points, spin-polarised): 71 to 80 s each on 16 vCPUs (Intel Xeon).", "PBEsol+U single point, 2 runs (12 atoms, 8 k-points, spin-polarised): 8 to 13 s each on 4 vCPUs (Intel Xeon).", "PBEsol+U search for the lowest filling of the orbitals (12 atoms, 8 k-points, spin-polarised, light settings): 49 s on 4 vCPUs (Intel Xeon).", "Together these used 45 vCPU-minutes."]}}